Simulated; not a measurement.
{"formula": "MgInVO4", "space_group": "P4_122", "property": "lattice thermal conductivity", "of": {"temperature_K": 600}, "method": {"name": "the phonons' Boltzmann equation with three-phonon, four-phonon and isotope scattering but none by spins, and wave-like tunnelling between branches, on forces from r²SCAN+U", "program": "The DFT code, phono3py 4.13 and FourPhonon 1.3, with our own scripts for the force constants", "known_error": "In our test of r²SCAN near 300 K on 44 crystals that are bonded in three dimensions, it lay typically 13% above single crystals' measured values and 50% above polycrystals', and one in ten was off by a factor of 2. None of those was a metal or a magnet, or held hydrogen."}, "notes": ["The crystal is taken as perfectly ordered, and any mixing of its elements on one kind of site, as in a solid solution, would usually lower the conductivity, and greatly if their masses differ widely.", "The conductivity is a mean over directions, for the perfect lattice as it is at 0 K, whether or not that survives to this temperature.", "The force constants were fitted to the forces in 50 randomly displaced supercells, with Born charges found by perturbation theory with PBEsol+U, on the crystal as relaxed in that, with a U of 2.4 eV on V.", "The forces are those of the antiferromagnetic state that was calculated, at 0 K. Heat that the spins carry is left out, and so is their scattering of phonons. That scattering would lower the lattice's part, above all where the spins are disordered. In our test at 300 K, MnF₂, MnO and MnTe, and NiO and Fe₂O₃ with a U, came out at 0.7 to 1.4 times their measured conductivities, but Cr₂O₃ at 3.4 times.", "The strongest bonds set the cubic forces' share, which says little of a loosely held atom.", "The carriers' medians are weighted by the heat that each mode carries, and that of the free path needn't be the product of the other two. These medians follow whichever modes still carry the heat, so more scattering can raise them.", "Branches are counted from the lowest at each wavevector.", "The phonons' mesh has 245 wavevectors, and a listed mode's share of the heat is that of all its equivalent wavevectors together. The modes nearest Γ also stand for the longer waves that the mesh misses, so their shares, and those of the lowest frequencies, depend on the mesh.", "Tunnelling between branches is in the conductivity, and is left out of the shares of the heat and of the medians.", "An element's sites are numbered in the order in which the structure lists them.", "The heat capacity and the diffusivity too are the vibrations' alone.", "Wavevectors q are in the reciprocal axes of the conventional cell.", "The remaining notes are on the crystal's structure and ground state.", "In our tests on oxides, the gap in r²SCAN with a U missed measured ones by 0.5 eV on average, and was about as often too wide as too narrow.", "r²SCAN+U can choose the wrong magnetic order, or give one to a crystal that really has none."], "structure": {"cell": {"a": 6.079, "c": 8.731}, "sites": [["Mg", "4a", 0, 0.2499, 0], ["In", "4c", 0.2484, 0.2484, 0.375], ["V", "4b", 0.5, 0.2506, 0], ["O", "8d", 0.0281, 0.2583, 0.7604], ["O", "8d", 0.2572, 0.4765, 0.987]], "relaxed_in": "r²SCAN+U (U = 1 eV on V)", "starting_structure": "a calculated one from the Open Quantum Materials Database"}, "values": {"conductivity_W_per_m_K": 8.0, "conductivity_by_axis_W_per_m_K": {"a": 7.8, "b": 7.8, "c": 8.3}, "isotopically_pure_conductivity_W_per_m_K": 8.0, "conductivity_in_100_nm_grains_W_per_m_K": 5.2, "frequency_below_which_heat_is_carried_in_100_nm_grains_cm-1": {"50%": 85, "90%": 236}, "percent_of_heat_by_the_lowest_three_branches_in_100_nm_grains": 62, "lattice_thermal_diffusivity_mm2_per_s": 2.4, "isochoric_heat_capacity_MJ_per_m3_K": 3.33, "heat_carriers": {"median_free_path_nm": 49, "median_speed_km_per_s": 3.5, "median_lifetime_ps": 12, "percent_of_heat_capacity_that_carries_half_the_heat": 0.53}, "frequency_below_which_heat_is_carried_cm-1": {"50%": 70, "90%": 199}, "percent_of_heat_by_frequency_cm-1": {"0 to 50": 27, "50 to 75": 26, "75 to 100": 22, "100 to 125": 9, "125 to 150": 2, "150 to 175": 1, "175 to 200": 1, "200 to 225": 2, "225 to 250": 3, "over 250": 5}, "percent_of_heat_by_branch": {"1": 20, "2": 33, "3": 22, "4": 5, "5": 3, "6": 1, "7 to 84": 16}, "modes_that_carry_the_most_heat": [{"branch": 2, "at": "q = (1/7, 0, 0)", "equivalent_wavevectors": 4, "frequency_cm-1": 31, "speed_km_per_s": 3.9, "lifetime_ps": 78, "percent_of_heat": 6.6}, {"branch": 3, "at": "q = (1/7, 0, 0)", "equivalent_wavevectors": 4, "frequency_cm-1": 57, "speed_km_per_s": 7.0, "lifetime_ps": 21, "percent_of_heat": 5.7}, {"branch": 3, "at": "q = (1/7, 0, 1/5)", "equivalent_wavevectors": 8, "frequency_cm-1": 78, "speed_km_per_s": 6.7, "lifetime_ps": 13, "percent_of_heat": 5.4}, {"branch": 2, "at": "q = (0, 0, 1/5)", "equivalent_wavevectors": 2, "frequency_cm-1": 30, "speed_km_per_s": 3.8, "lifetime_ps": 99, "percent_of_heat": 3.7}, {"branch": 1, "at": "q = (0, 0, 1/5)", "equivalent_wavevectors": 2, "frequency_cm-1": 29, "speed_km_per_s": 3.9, "lifetime_ps": 94, "percent_of_heat": 3.7}, {"branch": 2, "at": "q = (1/7, 1/7, 1/5)", "equivalent_wavevectors": 8, "frequency_cm-1": 55, "speed_km_per_s": 3.9, "lifetime_ps": 25, "percent_of_heat": 3.1}, {"branch": 3, "at": "q = (1/7, 1/7, 1/5)", "equivalent_wavevectors": 8, "frequency_cm-1": 91, "speed_km_per_s": 5.9, "lifetime_ps": 8.8, "percent_of_heat": 2.5}, {"branch": 1, "at": "q = (1/7, 1/7, 0)", "equivalent_wavevectors": 4, "frequency_cm-1": 43, "speed_km_per_s": 3.8, "lifetime_ps": 36, "percent_of_heat": 2.4}], "heat_capacity_weighted_anharmonic_linewidth_percent_of_frequency": 2.8, "cubic_forces_at_classical_thermal_displacements_percent_of_harmonic": 24, "four_phonon_percent_of_heat_carrying_phonons_scattering": 5, "tunnelling_percent_of_conductivity": 10}, "ground_state": {"method": "r²SCAN+U", "program": "dft", "energy_above_hull_meV_per_atom": 21, "magnetic_order": "antiferromagnetic"}, "notes_on_the_results": {"notes": ["The conductivity would be 5% higher without four-phonon scattering, and unchanged in the relaxation-time approximation.", "Our own correction for the longest sound waves, which phono3py's mesh samples poorly, gives 15% of the conductivity.", "The grains' walls are taken to scatter every phonon. The conductivity in grains includes 0.79 W/(m K) of tunnelling, which was calculated again with the walls' scattering added to the modes' widths.", "Tunnelling isn't calculated again for the mean values without four-phonon scattering and with one isotope of each element, but is held at 0.78 W/(m K).", "By the fitted force constants, the lowest optical mode at Γ is 109 cm⁻¹, moving the atoms mostly perpendicular to c, with 71% of its kinetic energy on In, 12% on O and 12% on V; and the lowest mode of the waves that double the cell, at X, is 70 cm⁻¹, moving the atoms mostly perpendicular to c, with 56% of its kinetic energy on In, 21% on V and 19% on O (11% on O2). A mode can be low because its atoms are heavy, so these shares needn't show which atom is held most loosely.", "A separate calculation of its harmonic spectrum, by frozen waves, found no imaginary mode at its own wavevectors."]}, "run_times": {"this_property": ["Drawing of randomly displaced supercells: 3 s on 4 vCPUs (Intel Xeon).", "r²SCAN+U single point, 54 runs (spin-polarised): from 84 s (84 atoms, 2×2×2 k-mesh) to 24 min (140 atoms, 2×2×2 k-mesh) on 16 vCPUs (Intel Xeon), summing to 5.2 h.", "PBEsol+U single point, 2 runs (28 atoms, 36 k-points, spin-polarised): 40 to 47 s each on 4 vCPUs (Intel Xeon).", "PBEsol+U single point, 2 runs (28 atoms, spin-polarised): 53 s (108 k-points) and 74 s (256 k-points) on 16 vCPUs (Intel Xeon).", "PBEsol+U search for the lowest filling of the orbitals (28 atoms, 8 k-points, spin-polarised, light settings): 2.4 min on 4 vCPUs (Intel Xeon).", "PBEsol+U relaxation, 2 runs (28 atoms, spin-polarised): 29 s (64 k-points, 2 steps) and 30 s (36 k-points, 5 steps) on 16 vCPUs (Intel Xeon).", "PBEsol+U single point with band energies, 2 runs (28 atoms, 108 k-points, spin-polarised): 27 s (bands at 12 k-points) and 90 s (bands at 104 k-points) on 16 vCPUs (Intel Xeon).", "PBEsol+U DFPT permittivity and Born charges with their ground state (28 atoms, 72 k-points, 144-point k-mesh for the field's response in a reduced basis, spin-polarised): 9.1 min on 32 vCPUs (Intel Xeon).", "phono3py and FourPhonon, phonon Boltzmann transport with three-phonon scattering and randomly sampled four-phonon processes, after a fit of force constants to given forces (28 atoms, 245 three-phonon q-points): 4.0 min on 16 vCPUs (AMD EPYC).", "Together these used 91 vCPU-hours."]}}